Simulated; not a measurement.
{"formula": "Y6AsO12", "space_group": "R-3", "property": "electric field gradients and quadrupole couplings", "method": {"name": "r²SCAN", "program": "dft", "known_error": "In our tests on 74 crystals, none a known magnet or with a U, 83 quadrupole couplings lay typically 10% from the measured ones, but small ones can be far off, and in four salts with nearly degenerate d orbitals Fe's Mössbauer splittings were mostly 1.6 to 3 times too large."}, "notes": ["The gradients are for atoms at rest. Vzz is the tensor's principal value of largest size. A coupling is the size of eQVzz/h, for the isotope's tabulated quadrupole moment Q (Stone, IAEA, INDC(NDS)-0833, 2021). A site's number counts its element's sites in the structure's order.", "The gradients are those of the magnetic state, whose order, uneven filling of the orbitals or slight distortion can give a site a gradient or an asymmetry that the structure's symmetry forbids. Where it makes a site's atoms differ, the largest is given. An NQR line leaves out the hyperfine field of that order, which would split it.", "The remaining notes are on the crystal's structure and ground state.", "r²SCAN can give a metal moments that are too large, or that the real one lacks, and can choose the wrong order."], "caution": "Some of these results are doubtful; see the notes after them.", "values": {"sites": {"Y": {"Vzz_1e21_V_per_m2": -9.45, "asymmetry": 0.45}, "As": {"Vzz_1e21_V_per_m2": 1.68, "asymmetry": 0.0, "Vzz_axis": "along c", "isotope": "75As", "quadrupole_coupling_size_MHz": 12.6, "highest_NQR_line_MHz": 6.31}, "O1": {"Vzz_1e21_V_per_m2": -0.97, "asymmetry": 0.68, "isotope": "17O", "quadrupole_coupling_size_MHz": 0.603, "highest_NQR_line_MHz": 0.168}, "O2": {"Vzz_1e21_V_per_m2": 9.91, "asymmetry": 0.07, "isotope": "17O", "quadrupole_coupling_size_MHz": 6.13, "highest_NQR_line_MHz": 1.84}}}, "structure": {"cell": {"a": 9.659, "c": 9.238}, "sites": [["Y", "18f", 0.0516, 0.2609, 0.6517], ["As", "3a", 0, 0, 0], ["O", "18f", 0.0375, 0.2261, 0.4033], ["O", "18f", 0.0438, 0.1821, 0.8922]], "relaxed_in": "r²SCAN", "starting_structure": "a calculated one from the Alexandria database"}, "ground_state": {"method": "r²SCAN", "program": "dft", "energy_above_hull_meV_per_atom": 69, "magnetic_order": "ferromagnetic"}, "notes_on_the_results": {"notes": ["By Löwdin's projections, As's p orbital along the axis of Vzz holds 0.66 electrons, and the two across it 0.66 each on average. These counts move charge from anions to cations, so they compare only between sites with like neighbours, and to about 0.03 electron. In our tests an imbalance of under 0.2 electron followed the gradient poorly.", "At Y, O1 and O2, a coarser mesh of k-points may change the gradient by up to a quarter, or by 0.04 × 10²¹ V/m² where it is small.", "The remaining notes are on the crystal's structure and ground state.", "The ground state's Fermi level lies about 0.1 eV below a gap of about 4.1 eV, with 1 hole between them for every 19 atoms. The crystal's carriers and moments are those of holes in its anions' p bands. A functional without exact exchange spreads such holes too far, and so can a hybrid on the same symmetric structure. A real crystal would probably trap them, on single anions or in bonds between two, and not be a magnetic metal."]}, "run_times": {"this_property": ["r²SCAN single point with electric field gradients, 2 runs (19 atoms, spin-polarised): 29 s (325 k-points) and 81 s (896 k-points) on 16 vCPUs (AMD EPYC).", "r²SCAN single point (19 atoms, 325 k-points, spin-polarised): 42 s on 16 vCPUs (AMD EPYC).", "Together these used 41 vCPU-minutes."]}}